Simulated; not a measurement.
{"formula": "HgSnSe", "space_group": "Cmme", "property": "phonon spectrum", "method": {"name": "harmonic phonons by finite displacements in r²SCAN+rVV10", "program": "Our DFT code for the forces and phonopy 4.13 for the interpolation, with our own scripts for the force constants and sums", "known_error": "In our tests of r²SCAN, 11 of 136 crystals with a measured structure had an imaginary mode, and in 7 crystals whose lowest mode was at 20i to 73i cm⁻¹, VASP's lay within 9 cm⁻¹ of it."}, "notes": ["The force constants are from frozen waves at 10 distinct wavevectors, on a superlattice that is at least 11 Å across.", "The electrons are smeared by 0.15 eV, which weakens any anomaly that comes from the Fermi surface.", "The zone's boundary is listed only where a wave doubles the cell.", "In a metal an imaginary mode can depend on the functional: in our test on a compound without moments, one of about 70i cm⁻¹ in r²SCAN was a real 75 in PBEsol.", "The k-points can move a metal's low modes far: in our tests a denser mesh raised one by half in one metal, and made a large imaginary one real in another.", "The dispersion's lines are in the reciprocal axes of the conventional cell, and run from Γ up to the wave that doubles the primitive cell. A point with * is interpolated, which is least sure for the lowest branches, and can make a real mode imaginary.", "A negative frequency is an imaginary one.", "Wavevectors q are in the reciprocal axes of the conventional cell.", "The values leave out spin–orbit coupling."], "caution": "Some of these results are doubtful; see the notes after them.", "structure": {"cell": {"a": 5.913, "b": 6.014, "c": 8.958}, "sites": [["Hg", "4c", 0, 0, 0], ["Sn", "4g", 0, 0.25, 0.3358], ["Se", "4g", 0, 0.25, 0.6445]], "relaxed_in": "r²SCAN+rVV10", "starting_structure": "a calculated one from the Alexandria database"}, "values": {"has_imaginary_modes": true, "most_imaginary_frequency_cm-1": -50, "most_imaginary_at": "Γ", "highest_frequency_cm-1": 158, "optical_frequencies_at_gamma_cm-1": [-50, -34, -7, 1, 21, 29, 33, 63, 77, 85, 86, 93, 98, 140, 146], "frequencies_at_zone_boundary_cm-1": {"q = (0, 0, 1/2)": [-44, -28, -6, -6, 6, 8, 16, 32, 33, 43, 45, 74, 85, 90, 93, 97, 147, 158], "q = (1, 0, 0)": [-19, 17, 18, 25, 31, 38, 40, 53, 53, 55, 59, 71, 96, 97, 104, 107, 133, 137], "q = (1, 0, 1/2)": [16, 17, 18, 28, 38, 41, 44, 51, 54, 56, 58, 65, 96, 98, 104, 105, 144, 146], "q = (1/2, 1/2, 0)": [29, 29, 56, 56, 62, 62, 66, 66, 72, 72, 110, 110, 124, 124, 139, 139, 150, 150], "q = (1/2, 1/2, 1/2)": [34, 34, 52, 52, 63, 63, 66, 66, 71, 71, 112, 112, 124, 124, 140, 140, 151, 151]}, "dispersion_cm-1": {"(ζ, 0, 0)": {"ζ = 0": [-50, -34, -7, 0, 0, 0, 1, 21, 29, 33, 63, 77, 85, 86, 93, 98, 140, 146], "ζ = 1/4*": [-37, -6, 13, 22, 32, 32, 32, 57, 59, 77, 80, 84, 86, 87, 93, 118, 141, 146], "ζ = 1/2": [-7, 9, 23, 38, 41, 42, 61, 63, 64, 69, 89, 91, 96, 98, 128, 139, 144, 148], "ζ = 3/4*": [-4, 15, 25, 33, 40, 43, 50, 57, 61, 81, 85, 94, 94, 95, 96, 129, 137, 140], "ζ = 1": [-19, 17, 18, 25, 31, 38, 40, 53, 53, 55, 59, 71, 96, 97, 104, 107, 133, 137]}, "(0, ζ, 0)": {"ζ = 0": [-50, -34, -7, 0, 0, 0, 1, 21, 29, 33, 63, 77, 85, 86, 93, 98, 140, 146], "ζ = 1/4*": [-15, 14, 17, 22, 27, 32, 41, 51, 51, 71, 73, 78, 86, 95, 98, 107, 141, 147], "ζ = 1/2": [-6, 25, 30, 38, 44, 51, 52, 59, 61, 70, 90, 92, 98, 101, 119, 129, 141, 148], "ζ = 3/4*": [13, 28, 29, 33, 38, 50, 52, 54, 58, 74, 80, 87, 89, 102, 105, 118, 136, 141], "ζ = 1": [-19, 17, 18, 25, 31, 38, 40, 53, 53, 55, 59, 71, 96, 97, 104, 107, 133, 137]}, "(0, 0, ζ)": {"ζ = 0": [-50, -34, -7, 0, 0, 0, 1, 21, 29, 33, 63, 77, 85, 86, 93, 98, 140, 146], "ζ = 1/8*": [-50, -33, -7, -2, 2, 2, 12, 20, 29, 33, 62, 76, 86, 86, 93, 98, 141, 148], "ζ = 1/4*": [-48, -31, -6, -4, 4, 5, 19, 23, 30, 33, 58, 75, 85, 88, 93, 98, 143, 152], "ζ = 3/8*": [-45, -29, -6, -6, 6, 7, 17, 31, 33, 34, 52, 74, 85, 90, 93, 97, 146, 156], "ζ = 1/2": [-44, -28, -6, -6, 6, 8, 16, 32, 33, 43, 45, 74, 85, 90, 93, 97, 147, 158]}}, "density_of_states": {"bin_width_cm-1": 10, "percent_of_modes": [1, 3, 8, 10, 7, 11, 9, 6, 7, 9, 6, 4, 4, 4, 8, 2], "percent_imaginary": 1.1}, "mean_frequency_cm-1": null, "zero_point_energy_meV_per_atom": null, "vibrational_entropy_J_per_K_mol_atoms": null, "isochoric_heat_capacity_J_per_K_mol_atoms": null}, "ground_state": {"method": "r²SCAN+rVV10", "program": "our DFT code", "energy_above_hull_meV_per_atom": 43, "magnetic_order": "none"}, "notes_on_the_results": {"notes": ["The imaginary modes weren't calculated again with more k-points, although too few can make one where the bands are steep.", "There are imaginary modes at 6 of the 10 wavevectors that were calculated. The lowest calculated mode is 50i cm⁻¹ at Γ. It has 58% of its kinetic energy on Se and 39% on Sn, and moves the atoms mostly along b. Se moves furthest. So the crystal, as calculated, would distort at 0 K, unless zero-point motion prevents it. Heat can make such a structure stable, which harmonic phonons can't show.", "The sums over the modes don't count as values, since they need every mode to be real. With every imaginary mode, which is 1.1% of all, taken as a real one of the same size, the sums over the zone give a mean frequency of 77 cm⁻¹, a zero-point energy of 14.3 meV per atom, and at 298 K an entropy of 54.3 and a heat capacity of 24.6 J/(K·mol of atoms).", "The remaining notes are on the crystal's structure and ground state.", "The crystal's relaxation began in space group C2/m with 6 atoms in the primitive cell, and ended within 0.03 Å of the higher symmetry of space group Cmme."]}, "run_times": {"this_property": ["Our DFT code, r²SCAN+rVV10 single point (6 atoms, 576 k-points): 21 s on 4 vCPUs (AMD EPYC).", "Our DFT code, r²SCAN+rVV10 single point, 30 runs: from 20 s (6 atoms, 576 k-points) to 1.9 min (12 atoms, 288 k-points) on 16 vCPUs, summing to 22 min.", "Our DFT code, r²SCAN+rVV10 single point, 12 runs (24 atoms, 144 k-points): 56 s to 2.0 min each on 16 vCPUs (AMD EPYC), summing to 18 min.", "phonopy, phonon spectrum and thermal properties from given force constants (6 atoms): 3 s on 4 vCPUs (Intel Xeon).", "phonopy, phonon density of states from given force constants (6 atoms): 4 s on 4 vCPUs (Intel Xeon).", "phonopy, phonon dispersion from given force constants (6 atoms): 2 s on 4 vCPUs (Intel Xeon).", "Together these used 11 vCPU-hours."]}}